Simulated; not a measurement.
{"formula": "CuC4ONH7Cl", "space_group": "C2/m", "property": "Seebeck coefficient against doping and temperature", "of": {"carriers": "holes"}, "method": {"name": "Boltzmann equation at a constant relaxation time, on HSE06's bands with spin–orbit coupling, as our own script fitted them to its levels and r²SCAN's", "program": "The DFT code and BoltzTraP2 26.3.1", "known_error": "In our only tests with gaps over 1 eV in r²SCAN, on three oxides and TiCoSb, whose gaps reach 2.2 eV, it fell short of all 14 measured coefficients, typically by a third."}, "notes": ["BoltzTraP2 interpolated the bands from 201 k-points that symmetry leaves distinct, and misses further points near the edges by about 1 meV.", "Each mass is that of one parabolic band with as many holes and the same conductivity or Seebeck coefficient.", "While one sign of carrier conducts, the coefficient depends on how the relaxation time changes with energy, and not on its length. The second set of values has scattering in proportion to the density of states, which in doped crystals missed measurements by more, nearly always falling short, and sometimes had the wrong sign.", "The highest power factor is sought among the dopings of 10¹⁷ to 10²¹ per cm³ that give the coefficient the carriers' own sign, and leave the Fermi level within 0.5 eV of the gap.", "Doping only moves the Fermi level in the static crystal's bands, which is crude at 10²¹ per cm³. Phonon drag and polarons are left out, and whether the crystal can be so doped or so heated isn't calculated.", "The remaining notes are on the crystal's structure and ground state.", "r²SCAN binds monovalent Cu in halides too weakly against divalent Cu and the metal, by 0.3 to 0.5 eV for each Cu atom in our tests against measurement. So it makes the real CuCl, CuBr and CuI unstable, and halides with less Cu too stable.", "r²SCAN+rVV10 puts Cu's and Ag's filled d levels too high, so such a compound's gap is typically 0.6 to 1.1 eV too narrow, and can close."], "caution": "Some of these results are doubtful; see the notes after them.", "structure": {"cell": {"a": 11.494, "b": 8.53, "c": 8.085, "beta": 130.55}, "sites": [["N", "4i", 0.0831, 0, 0.7338], ["H", "4i", 0.3261, 0, 0.9474], ["H", "8j", 0.0718, 0.2435, 0.6993], ["H", "8j", 0.1738, 0.1485, 0.6328], ["H", "8j", 0.2432, 0.104, 0.0403], ["Cu", "4i", 0.0883, 0, 0.2454], ["C", "4i", 0.2342, 0, 0.9545], ["C", "4i", 0.2898, 0, 0.4607], ["C", "8j", 0.0719, 0.1414, 0.6182], ["O", "4i", 0.4201, 0, 0.5943], ["Cl", "4g", 0, 0.2106, 0]], "relaxed_in": "r²SCAN+rVV10", "starting_structure": "a measured one from the Crystallography Open Database"}, "values": {"net_doping_per_cm3": [1e+18, 1e+19, 1e+20, 1e+21], "seebeck_coefficient_microvolt_per_K": {"300 K": [753, 555, 356, 156], "600 K": [775, 576, 377, 170], "900 K": [786, 587, 388, 182]}, "seebeck_coefficient_with_scattering_by_density_of_states_microvolt_per_K": {"300 K": [760, 562, 365, 178], "600 K": [786, 588, 389, 181], "900 K": [790, 591, 392, 184]}, "seebeck_coefficient_by_axis_microvolt_per_K": {"best conducting": {"300 K": [762, 564, 365, 163], "600 K": [778, 580, 381, 172], "900 K": [785, 587, 388, 181]}, "second": {"300 K": [679, 480, 306, 95], "600 K": [736, 538, 339, 134], "900 K": [785, 587, 389, 197]}, "third": {"300 K": [705, 506, 281, 77], "600 K": [729, 530, 332, 132], "900 K": [792, 594, 397, 211]}}, "conductivity_over_relaxation_time_1e18_per_ohm_m_s": {"300 K": [0.0047, 0.047, 0.46, 4.5], "600 K": [0.0039, 0.039, 0.39, 3.7], "900 K": [0.0032, 0.032, 0.32, 2.9]}, "conductivity_over_relaxation_time_by_axis_1e18_per_ohm_m_s": {"best conducting": {"300 K": [0.012, 0.12, 1.2, 12], "600 K": [0.011, 0.11, 1.1, 10], "900 K": [0.0088, 0.088, 0.88, 8.2]}, "second": {"300 K": [0.0009, 0.009, 0.086, 0.67], "600 K": [0.0005, 0.005, 0.049, 0.4], "900 K": [0.00037, 0.0037, 0.036, 0.32]}, "third": {"300 K": [0.00088, 0.0088, 0.086, 0.56], "600 K": [0.00045, 0.0045, 0.044, 0.34], "900 K": [0.00033, 0.0033, 0.032, 0.28]}}, "fermi_level_below_the_valence_band_top_eV": {"300 K": [-0.17, -0.11, -0.05, 0.02], "600 K": [-0.38, -0.26, -0.14, -0.01], "900 K": [-0.6, -0.43, -0.25, -0.05]}, "conductivity_mass_in_electron_masses": {"300 K": [6.0, 6.0, 6.1, 6.3], "600 K": [7.2, 7.2, 7.2, 7.7], "900 K": [8.9, 8.9, 8.9, 9.6]}, "seebeck_mass_in_electron_masses": {"300 K": [7.5, 7.5, 7.4, 6.4], "600 K": [4.4, 4.4, 4.3, 3.7], "900 K": [3.2, 3.2, 3.2, 2.7]}, "highest_power_factor_over_relaxation_time_1e10_W_per_m_K2_s": {"300 K": 11, "600 K": 11, "900 K": 9.8}, "doping_at_that_power_factor_per_cm3": {"300 K": 7e+20, "600 K": 7e+20, "900 K": 8e+20}, "seebeck_coefficient_at_that_power_factor_microvolt_per_K": {"300 K": 183, "600 K": 199, "900 K": 200}, "gap_of_these_bands_eV": 4.14}, "ground_state": {"method": "r²SCAN+rVV10", "program": "dft", "energy_above_hull_meV_per_atom": 221, "magnetic_order": "none"}, "notes_on_the_results": {"notes": ["The holes are so heavy that they may hop rather than move in bands, which the calculation assumes.", "The bands are r²SCAN's, corrected by a fit to HSE06's own levels at 37 k-points. Near the edges the fit misses a point that is left out of it by about 4 meV, on average.", "The bands have a gap of 4.14 eV, against a gap of 2.93 eV in r²SCAN with spin–orbit coupling.", "Within 0.3 eV of their top, the valence bands have maxima at Γ (one valley) and at the zone-boundary point k = (1, 0, −0.5) (one valley, 0.30 eV lower). Here k is in the reciprocal axes of the conventional cell. Valleys with a barrier of under 15 meV between them count as one.", "The values without an axis are for grains of all orientations side by side. In so low a symmetry the axes are the conductivity's principal ones, which are found anew at each doping and temperature. It can conduct under 5% as well along the second and along the third as it does at best, so the coefficient there is of little use.", "The remaining notes are on the crystal's structure and ground state.", "Its volume ends 5% smaller than in the measured structure from which it began. The calculation leaves out thermal and zero-point expansion."]}, "run_times": {"this_property": ["r²SCAN single point (30 atoms, 32 k-points): 13 s on 4 vCPUs (AMD EPYC).", "r²SCAN single point (30 atoms, 144 k-points): 13 s on 16 vCPUs (AMD EPYC).", "r²SCAN single point with band energies, 2 runs (30 atoms, 32 k-points): 8 s (bands at 19 k-points) and 12 s (bands at 76 k-points) on 16 vCPUs (AMD EPYC).", "r²SCAN+SOC single point with band energies, 5 runs (30 atoms, 32 k-points): from 14 s (bands at 7 k-points) to 34 s (bands at 64 k-points) on 16 vCPUs (AMD EPYC), summing to 2.4 min.", "Gaussian-process model of a hybrid's correction to the bands, 3 runs: 1 to 2 s each on 4 vCPUs (Intel Xeon), summing to 4 s.", "HSE06+SOC single point with band energies, 2 runs (30 atoms, 16 k-points, light settings): 99 s (bands at 12 k-points) and 2.2 min (bands at 18 k-points) on 16 vCPUs (AMD EPYC).", "BoltzTraP2, band interpolation and Boltzmann transport (30 atoms, 11 bands, 201 irreducible k-points): 4 s on 4 vCPUs (Intel Xeon).", "BoltzTraP2, band interpolation and search for valleys (30 atoms, 11 bands, 201 irreducible k-points): 2 s on 4 vCPUs (Intel Xeon).", "Together these used 1.8 vCPU-hours."]}}